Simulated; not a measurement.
{"formula": "Rb2OsBr5Cl", "space_group": "I4mm", "property": "magnetic ground state among collinear orders", "method": {"name": "r²SCAN+rVV10", "program": "dft", "known_error": "On insulators without a U in our tests, it told rightly whether a magnet has a net moment or is an antiferromagnet in 124 of 135, missed measured ordered moments by 0.4 μB on average, and gave an order to 9 of 22 that really have none. Its competing phases and elements may have used any of our builds. Put on one zero, their energies agreed within 0.13 meV per atom in nine of ten, but about one magnetic run in fifty ended in another state."}, "notes": ["The moments are spins alone, and a site's is that within a sphere whose radius is about 0.4 of its atom's shortest bond. That holds only a third to three quarters of a 4d or 5d ion's spin.", "A label such as Br1 counts that element's sites, in the structure's order.", "The values with spin–orbit coupling rest on a further run, with no atom moved and the spins started along c. All the others leave it out.", "Without a U, the gap in r²SCAN+rVV10 of a compound with moments on an open d shell can be several times too narrow.", "With spin–orbit coupling a gap in r²SCAN+rVV10 is usually too narrow, so it needn't be nearer the real one than the gap without.", "The magnetic orders were compared without spin–orbit coupling, which is strong on Os, and can change which is lowest."], "caution": "Some of these results are doubtful; see the notes after them.", "values": {"magnetic_order": "antiferromagnetic", "kind_of_order_is_decided_in_this_method": true, "net_moment_μB_per_formula_unit": 0.0, "site_moments_μB": {"Os": [1.18, -1.18], "Br1": [0.07, -0.07], "Cl": [0.09, -0.09]}, "with_spin_orbit": {"sizes_of_spin_moments_μB": {"Os": 1.03}}, "without_it_on_the_same_k_points": {"sizes_of_spin_moments_μB": {"Os": 1.18}}, "list_of_orders": [{"order": "the ground state's order (spins opposed in all of the Os–Os pairs at 7.20 Å and none at 7.46 Å)", "energy_meV_per_magnetic_atom": -24}, {"order": "spins opposed in half of the Os–Os pairs at 7.20 Å and all at 7.46 Å", "energy_meV_per_magnetic_atom": -12.3}, {"order": "spins opposed in half of the Os–Os pairs at 7.20 Å and half at 7.46 Å", "energy_meV_per_magnetic_atom": -12.2}, {"order": "parallel spins", "energy_meV_per_magnetic_atom": 0}]}, "structure": {"cell": {"a": 7.46, "c": 9.812}, "sites": [["Rb", "4b", 0, 0.5, 0], ["Os", "2a", 0, 0, 0.2508], ["Br", "2a", 0, 0, 0.0008], ["Br", "8c", 0.238, 0.238, 0.25], ["Cl", "2a", 0, 0, 0.4866]], "relaxed_in": "r²SCAN+rVV10", "starting_structure": "a calculated one from the Alexandria database"}, "ground_state": {"method": "r²SCAN+rVV10", "program": "dft", "energy_above_hull_meV_per_atom": 0}, "notes_on_the_results": {"notes": ["By their coarse meshes of k-points, the list's energies can be several meV off.", "Spins are opposed in all of the Os–Os pairs at 7.20 Å and in none at 7.46 Å. The spins form alternating (001) layers, 4.9 Å apart. With its spins parallel, the net moment is 2.00 μB per formula unit, which counts the spin outside the spheres too.", "This is the lowest state found from eight collinear starts. The list's distances and energies, per Os, are from rougher runs with fewer k-points, on the structure relaxed from parallel spins. With the full k-points, and relaxed only where that promised a gain, this state lies 23 meV per Os below parallel spins. Relaxing this order promised next to no gain, so its structure is the one to which the parallel start relaxed. The list leaves out the state without moments, which lies at +539. In the list, the state at 0 is a metal.", "By the formula's charges, its Os has four 5d electrons, and in an octahedron spin–orbit coupling usually leaves such an ion with no moment (J = 0). So the real crystal may well have no moments on Os, and no order of them. In our tests K₂OsBr₆ and Ba₂YIrO₆ kept their moments even with the coupling, though both are really non-magnetic (Warzanowski et al., doi:10.1103/PhysRevB.108.125120, 2023; and Hammerath et al., arXiv:1707.06027, 2017)."]}}